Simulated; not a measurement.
{"formula": "Ni9CuAl2", "space_group": "P4/mmm", "property": "magnetic moments under pressure", "method": {"name": "r²SCAN, from cells of slightly less and more volume with the shape and atoms relaxed, at 0 K", "program": "dft", "known_error": "In our tests of r²SCAN on three strongly magnetic metals, the net moment's fall with pressure was within 12% of the measured one in two of them, but three times too small in YFe₂, and in 29 crystals whose d ln m/d ln V was 1 or more, another meta-GGA found no magnetic order in half, and typically differed by a factor of two in the rest."}, "notes": ["The remaining notes are on the crystal's structure and ground state.", "r²SCAN can give a metal moments that are too large, or that the real one lacks, and can choose the wrong order."], "values": {"log_moment_slope_with_log_volume": 1.07, "hydrostatic_bulk_modulus_GPa": 202}, "structure": {"cell": {"a": 3.518, "c": 10.555}, "sites": [["Ni", "1a", 0, 0, 0], ["Ni", "2e", 0, 0.5, 0.5], ["Ni", "2g", 0, 0, 0.3328], ["Ni", "4i", 0, 0.5, 0.165], ["Cu", "1c", 0.5, 0.5, 0], ["Al", "2h", 0.5, 0.5, 0.3318]], "relaxed_in": "r²SCAN", "starting_structure": "a calculated one from the Alexandria database"}, "ground_state": {"method": "r²SCAN", "program": "dft", "energy_above_hull_meV_per_atom": 26, "magnetic_order": "ferromagnetic"}, "notes_on_the_results": {"notes": ["With 2% less and more volume (steps of 0.02 in ln V), and the shape and atoms relaxed, in the same magnetic order, the pressure changes by +4.24 and −3.86 GPa, which is a bulk modulus of 202 GPa. Each 1% of volume changes a by 0.34% and c by 0.33%.", "The integral of the spin density's size, which is 0.42 μB per atom, changes by −2.11% when squeezed and by +2.17% when stretched, so d ln m/d ln V is 1.07. The net moment changes by −0.061 and +0.063 μB per formula unit."]}, "run_times": {"this_property": ["r²SCAN relaxation in a fixed cell, 7 runs (12 atoms, 726 k-points, spin-polarised): from 21 s (1 step) to 54 s (3 steps) on 16 vCPUs (Intel Xeon), summing to 4.1 min."]}}